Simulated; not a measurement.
{"formula": "CrFeB2", "space_group": "Pmc2_1", "property": "relaxed structure and formation energy", "method": {"name": "r²SCAN", "program": "dft", "known_error": "On magnetic metals in our tests, it missed measured formation enthalpies by 0.08 eV per atom and volumes by 2% on average. Its competing phases and elements may have used any of our builds. Put on one zero, their energies agreed within 0.13 meV per atom in nine of ten, but about one magnetic run in fifty ended in another state."}, "notes": ["A learned potential took the relaxation's first steps, and DFT finished it. No distortion of lower symmetry was looked for, except any that an order of spins or orbitals brings, so the crystal may be unstable against one.", "The hull is built from a list of measured and predicted phases of these elements, in the same method. Most of those were relaxed by a learned potential and then loosely by DFT, which in a few left the potential's cell as it was.", "In our tests the cohesive energies of 22 transition metals missed by 0.4 eV per atom on average, and a compound carries its elements' errors in proportion.", "The states at the Fermi level are averaged over about 0.1 eV.", "A label such as B1 counts that element's sites, in the structure's order.", "The formation energy is relative to antiferromagnetic bcc Cr, ferromagnetic bcc Fe and α-rhombohedral B.", "The relaxed crystal is itself among the listed phases, one from the Materials Project.", "r²SCAN puts the magnetic metals Cr, Fe and Co too low in energy beside many of their compounds, so one that has been made can seem unstable, most of all where that element is among its competing phases. In our tests, the formation energies of CoSb, Co₂P, Zr₂Co, HfCo₂, FeGe, FeSi and Cr₃Si lay about 0.1 to 0.2 eV per atom above measured ones, but those of Pt's alloys with Cr or Fe (CrPt₃, FePt, FePt₃ and Fe₃Pt) lay about as far below.", "r²SCAN can give a metal moments that are too large, or that the real one lacks, and can choose the wrong order."], "values": {"formation_energy_eV_per_atom": -0.335, "energy_above_hull_meV_per_atom": 13, "cohesive_energy_eV_per_atom": 5.47, "band_gap_eV": 0.0, "states_at_fermi_level_per_eV_per_atom": 0.42, "unenhanced_sommerfeld_coefficient_mJ_per_K2_per_mol_of_atoms": 1.0, "density_g_per_cm3": 6.44, "volume_Å3_per_atom": 8.35, "magnetic_order": "ferromagnetic", "kind_of_order_is_decided_in_this_method": true, "net_moment_μB_per_formula_unit": 3.58, "dimensions_of_bonding": 3, "is_polar": true, "nearest_neighbours_Å": {"B–B": 1.79, "Cr–B": 2.16, "Fe–B": 2.16}, "neighbours": {"Cr": "7 B at 2.16 to 2.24 Å, 6 Fe (2 at 2.63, 2 at 2.66 and 2 at 2.68 Å) and 4 Cr (2 at 2.93 and 2 at 2.95 Å)", "Fe": "7 B at 2.16 to 2.24 Å, 6 Cr (2 at 2.63, 2 at 2.66 and 2 at 2.68 Å) and 4 Fe (2 at 2.94 and 2 at 2.95 Å)", "B1": "2 B at 1.79 Å (111° apart), 4 Fe (2 at 2.16 and 2 at 2.18 Å) and 3 Cr (1 at 2.17, 1 at 2.20 and 1 at 2.24 Å)", "B2": "2 B at 1.79 Å (111° apart), 4 Cr (2 at 2.16 and 2 at 2.17 Å) and 3 Fe (1 at 2.17, 1 at 2.19 and 1 at 2.24 Å)"}, "lowest_mixture_of_other_formulas": [{"formula": "CrB", "space_group": "I4_1/amd", "share_of_atoms": 0.5, "formation_energy_eV_per_atom": -0.424, "structure_is_from": "the Materials Project"}, {"formula": "FeB", "space_group": "Cmcm", "share_of_atoms": 0.5, "formation_energy_eV_per_atom": -0.265, "structure_is_from": "the Materials Project"}], "energy_above_that_mixture_meV_per_atom": 10}, "structure": {"cell": {"a": 2.952, "b": 4.126, "c": 5.481}, "sites": [["Cr", "2a", 0, 0.1251, 0], ["Fe", "2b", 0.5, 0.3714, 0.3499], ["B", "2a", 0, 0.3652, 0.6418], ["B", "2b", 0.5, 0.1382, 0.7091]], "relaxed_in": "r²SCAN", "before_relaxation": {"source": "a calculated one from the Materials Project", "space_group": "Pmc2_1", "cell": {"a": 2.938, "b": 4.113, "c": 5.491}, "sites": [["Cr", "2a", 0, 0.1261, 0], ["Fe", "2b", 0.5, 0.3642, 0.3585], ["B", "2a", 0, 0.3716, 0.6453], ["B", "2b", 0.5, 0.1438, 0.7149]]}}, "notes_on_the_results": {"notes": ["The crystal lies 13 meV per atom above another structure of this formula, one from Alexandria in space group Amm2. That structure has a formation energy of −0.347 eV per atom and 8.2 Å³ per atom, and is listed with 4 atoms in its primitive cell. On its own mesh of k-points, that structure's gap is zero in r²SCAN."]}, "run_times": {"relaxation_and_ground_state": ["The learned potential PET-OMat, first guess at the structure, which DFT may not use (8 atoms): 15 s on 4 vCPUs (AMD EPYC).", "r²SCAN single point, 23 runs: from 8 s (8 atoms, 630 k-points, light settings) to 88 s (16 atoms, 320 k-points, spin-polarised, light settings) on 4 vCPUs, summing to 15 min.", "r²SCAN single point, 4 runs (spin-polarised, light settings): from 7 s (16 atoms, 300 k-points) to 15 s (8 atoms, 600 k-points) on 16 vCPUs, summing to 39 s.", "r²SCAN relaxation, 4 runs (spin-polarised): from 32 s (8 atoms, 560 k-points, 7 steps) to 44 s (16 atoms, 270 k-points, 8 steps) on 4 vCPUs, summing to 2.7 min.", "r²SCAN single point, 3 runs (spin-polarised, light settings): from 1.9 min (8 atoms, 630 k-points) to 6.0 min (16 atoms, 360 k-points) on 4 vCPUs (Intel Xeon), summing to 12 min.", "r²SCAN single point, 2 runs (spin-polarised, light settings): 14 s (8 atoms, 630 k-points) and 15 s (16 atoms, 336 k-points) on 16 vCPUs (AMD EPYC).", "r²SCAN single point with band energies (8 atoms, 1,274 k-points, bands at 510 k-points, spin-polarised): 70 s on 4 vCPUs (Intel Xeon 6975P-C).", "Together these used 2.4 vCPU-hours."]}}